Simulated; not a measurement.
{"formula": "Nb2VSe2S4", "space_group": "P3m1", "property": "plasma frequency and Fermi velocity", "method": {"name": "r²SCAN+rVV10", "program": "The DFT code and BoltzTraP2 26.3.1", "known_error": "In our tests on 28 metals, its plasma frequencies missed the measured ones by 13% in the median and were mostly too high, most of all in the magnets Fe and FeSn, at 1.7 and 2.6 times the measured."}, "notes": ["BoltzTraP2 interpolated the bands from 347 irreducible k-points. The sums over the Fermi surface are at 300 K, without spin–orbit coupling. The plasma frequency is Drude's, unscreened. All electrons are taken to have one mean free path λ, which isn't calculated. Correlations that make electrons heavier are left out.", "These are the figures of the magnetic order that is given, and can change much with that order.", "The remaining notes are on the crystal's structure and ground state.", "Without a U, r²SCAN+rVV10 can turn an insulating sulfide or selenide with moments into a metal, as r²SCAN did GaV₄S₈ in our tests, though most such metals had no gap in HSE06 either.", "r²SCAN+rVV10 can give a metal moments that are too large, or that the real one lacks, and can choose the wrong order."], "caution": "The crystal's structure or ground state is in some doubt; see the notes after the results.", "values": {"plasma_frequency_eV": 1.33, "rms_fermi_velocity_1e5_m_per_s": 2.08, "resistivity_times_mean_free_path_1e-16_ohm_m2": 71.9, "lowest_plasma_frequency_eV": 0.33, "highest_plasma_frequency_eV": 1.61, "resistivity_times_mean_free_path_along_best_axis_1e-16_ohm_m2": 49.8, "resistivity_times_mean_free_path_along_worst_axis_1e-16_ohm_m2": 645, "spin_polarisation_of_current_percent": 25}, "structure": {"cell": {"a": 3.34, "c": 19.221}, "sites": [["Nb", "1a", 0, 0, 0], ["Nb", "1b", "1/3", "2/3", 0.3204], ["V", "1a", 0, 0, 0.6468], ["Se", "1b", "1/3", "2/3", 0.5646], ["Se", "1b", "1/3", "2/3", 0.729], ["S", "1a", 0, 0, 0.2392], ["S", "1a", 0, 0, 0.4016], ["S", "1b", "1/3", "2/3", 0.0812], ["S", "1b", "1/3", "2/3", 0.9188]], "relaxed_in": "r²SCAN+rVV10", "starting_structure": "a calculated one from the Alexandria database"}, "ground_state": {"method": "r²SCAN+rVV10", "program": "dft", "energy_above_hull_meV_per_atom": 68, "magnetic_order": "ferromagnetic", "kind_of_order_is_decided_in_this_method": false}, "notes_on_the_results": {"notes": ["The plasma frequency is 1.61 eV in the ab plane and 0.33 along c, with a root mean square of 1.33.", "The resistivity times λ is 49.8 × 10⁻¹⁶ Ω m² in the ab plane and 645 along c, with a harmonic mean of 71.9.", "The mean plasma frequency is 1.05 eV for the majority spin and 0.81 eV for the minority spin, which add in squares. In these sums the two spins have 0.05 and 0.28 states per eV and atom, with root-mean-square velocities of 4.38 and 1.37 × 10⁵ m/s. With one relaxation time, the current's spin polarisation is 25%, in favour of the majority spin.", "The remaining notes are on the crystal's structure and ground state.", "The magnetic order is undecided, since the lowest states are too close to rank with confidence."]}, "run_times": {"this_property": ["r²SCAN+rVV10 single point with band energies, 5 runs (9 atoms, 450 k-points, spin-polarised): from 21 s (bands at 54 k-points) to 53 s (bands at 320 k-points) on 16 vCPUs (AMD EPYC), summing to 3.3 min.", "BoltzTraP2, band interpolation and Boltzmann transport, 3 runs (9 atoms): from 3 s (9 bands, 165 irreducible k-points) to 4 s (10 bands, 347 irreducible k-points) on 4 vCPUs (Intel Xeon), summing to 11 s.", "Together these used 54 vCPU-minutes."]}}